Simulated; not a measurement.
{"material": "amorphous Hf₆₂Nb₂₃Sc₁₀Zr₅ oxide", "nominal_atomic_percent": {"Hf": 20.23, "Nb": 7.5, "O": 67.37, "Sc": 3.26, "Zr": 1.63}, "how_its_cells_were_made": "The learned potential PET-MAD-S 1.6 cooled 6 melts of about 99 atoms (starting temperature 4200 to 4400 K) at 92 to 97 K/ps, with its pressure corrected to DFT's, to 45% of their starting temperature, and then to 300 K in a few ps. VASP, in r²SCAN+rVV10 without spin, then relaxed each glass's atoms and volume at 0 K. Springs kept the hot anions from pairing. So fast a quench leaves more disorder than a real glass has, and the composition may really crystallise or unmix.", "cell": "Number 3 of 6. One cell's values scatter about the glass's.", "atoms_in_the_cell": {"Hf": 20, "Nb": 7, "O": 66, "Sc": 3, "Zr": 2}, "structure": {"method": "A learned potential's quench, last relaxed in r²SCAN+rVV10 by our DFT code.", "cubic_cell_side_angstrom": 10.812, "positions_angstrom": {"Hf": [[8.52, 9.77, 2.72], [9.44, 4.68, 9.17], [10.75, 4.15, 1.36], [3.84, 10.55, 9.56], [8.81, 6.81, 6.62], [8.91, 2.52, 3.67], [5.74, 3.18, 5.16], [2.06, 9.54, 6.75], [0.79, 0.73, 0.95], [6.19, 5.39, 8.12], [5.33, 8.51, 4.28], [1.9, 8.77, 3.18], [2.77, 4.09, 0.12], [8.67, 1.77, 0.1], [5.98, 0.7, 1.81], [3.39, 5.65, 3.14], [9.87, 10.1, 5.69], [5.68, 2.25, 9.57], [7.62, 6.65, 0.57], [8.36, 2.55, 7.12]], "Nb": [[10.36, 7.99, 0.68], [5.26, 8.34, 7.5], [1.52, 6.22, 5.86], [5.72, 3.83, 1.78], [1.44, 2.83, 5.14], [4.02, 7.25, 0.3], [3.77, 0.81, 4.45]], "O": [[2.03, 4.56, 4.58], [3.36, 9.11, 8.25], [1.46, 7.61, 7.13], [1.99, 0.45, 10.05], [8.87, 7.9, 10.38], [1.38, 2.66, 0.82], [8.45, 0.59, 6.61], [2.93, 6.0, 10.08], [6.42, 9.83, 2.95], [3.72, 9.01, 0.04], [7.05, 5.06, 1.76], [10.32, 0.99, 10.1], [0.46, 4.94, 10.18], [3.71, 2.59, 5.49], [6.8, 2.46, 3.01], [1.04, 9.49, 4.96], [2.14, 5.1, 7.24], [9.98, 2.04, 1.87], [7.72, 2.04, 9.12], [4.4, 2.93, 0.5], [9.71, 6.08, 1.22], [3.47, 10.76, 6.14], [7.92, 0.33, 1.29], [8.1, 4.66, 7.46], [9.34, 8.77, 4.27], [4.95, 4.05, 9.05], [7.54, 5.45, 9.76], [1.91, 1.44, 4.02], [6.73, 2.53, 0.6], [6.91, 7.13, 7.3], [10.18, 6.2, 8.11], [4.27, 1.19, 2.66], [4.36, 5.26, 1.28], [6.36, 9.2, 5.9], [5.64, 1.06, 4.94], [0.3, 7.65, 2.58], [10.09, 2.97, 8.21], [9.38, 8.66, 6.87], [5.0, 6.96, 8.84], [1.84, 4.89, 1.85], [10.54, 6.22, 5.34], [5.84, 7.46, 0.62], [1.71, 2.39, 6.89], [2.25, 3.17, 9.18], [8.27, 7.81, 2.19], [4.79, 4.05, 3.5], [9.08, 0.5, 4.0], [6.29, 2.28, 7.17], [2.39, 7.03, 4.41], [0.91, 7.91, 10.3], [4.17, 7.98, 6.05], [9.76, 4.38, 3.16], [10.4, 2.6, 5.16], [5.71, 10.03, 8.3], [5.36, 0.45, 10.72], [8.05, 6.42, 4.81], [3.05, 7.42, 1.96], [5.02, 6.74, 3.66], [10.13, 9.82, 1.32], [3.74, 9.62, 3.84], [5.21, 4.62, 6.49], [7.8, 3.17, 5.25], [9.2, 3.68, 0.12], [0.63, 10.8, 7.33], [1.83, 10.29, 1.99], [4.12, 1.5, 8.53]], "Sc": [[1.27, 6.4, 8.95], [6.42, 0.24, 6.66], [3.52, 3.4, 7.56]], "Zr": [[0.91, 1.67, 8.68], [9.43, 6.55, 3.45]]}}, "density": {"method": "The volume that VASP's r²SCAN+rVV10 gave after the learned potential's quench.", "known_error": "It was 4% from the measured density (root mean square) in 45 oxide glasses and dense films.", "g_per_cm3": 7.35}, "thermal_conductivity": {"method": "Calculated by the harmonic theory of Allen and Feldman, in r²SCAN+rVV10 without spin, by our plane-wave PAW DFT code. That relaxed the cell's atoms again at its volume, to 0.003 eV/Å, and found its force constants by perturbation theory, at 500 eV and Γ. They were interpolated to 4×4×4 wavevectors, with the long-ranged forces of the Born charges. A mode's diffusivity sums its couplings to the others by the heat flux, and we gave that sum's delta function a Gaussian's standard deviation of 1.1 meV, which is four spacings of the lower half of the modes. The modes have Bose–Einstein statistics, and the structure is frozen at every temperature. Anharmonicity, the long free paths of sound waves, any electrons' heat and a film's interfaces are left out.", "known_error": "It usually reads low, and it failed its check on films. For about 55 bulk oxide glasses at room temperature, it gave a median 0.8 of the measured value, and 0.65 to 1.1 for eight in ten. About a quarter of those were measured as diffusivities, which we multiplied by our own heat capacities. For 19 oxide and nitride films the median was 0.8 too, but that range was 0.5 to 1.6, and it predicted the changes between one laboratory's films no better than assuming none. In–Zn and In–Ga–Zn oxides read 0.45 to 0.75, and no oxide of Hf or Zr could be checked. Other temperatures are nearly unchecked, and the cold values can be much lower still, as Si₃N₄'s was at 100 K.", "at_300_k_w_per_m_k": 0.782, "along_x_y_and_z_at_300_k_w_per_m_k": [0.745, 0.786, 0.814], "by_temperature_w_per_m_k": {"100 K": 0.382, "150 K": 0.528, "200 K": 0.639, "250 K": 0.722, "300 K": 0.782, "400 K": 0.857, "500 K": 0.9, "600 K": 0.926}}, "dielectric_response": {"method": "Perturbation theory in r²SCAN+rVV10 by our DFT code, on a shifted 2×2×2 mesh, with the ions' part from the harmonic modes at Γ. One soft mode can dominate that part in a cell.", "known_error": "These weren't themselves checked against measurements. In 356 oxide cells both constants were a median 2% above those of a method in VASP, whose static constant erred by about 25% against measured oxides. That one was 1.6 to 1.8 times too high for five of nine films with much La or Zr, and only 0.4 to 0.6 of the four highest measured constants, those of Nb₂O₅, SrTa₂O₆, LaLuO₃ and a bismuth borate.", "electronic_dielectric_constant": 4.37, "static_dielectric_constant": 18.3, "mean_born_charges_e": {"Hf": 5.14, "Nb": 5.5, "O": -2.48, "Sc": 3.92, "Zr": 5.32}}, "run_times": ["r²SCAN+rVV10 relaxation, perturbation theory with a field and Allen–Feldman sums in our DFT code (98 atoms): 715 s on 16 vCPUs (AMD EPYC)."]}